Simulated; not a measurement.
{"formula": "Sc2CoCuGa4", "space_group": "Amm2", "property": "optical response and colour of a metal", "method": {"name": "r²SCAN", "program": "dft", "known_error": "In our tests on 21 metals, its reflectance near 633 nm missed the measured one by 4 percentage points in the median, but by 19 to 28 in copper, TiN and AuAl₂, and in an earlier test by 38 in VN."}, "notes": ["The spectrum is that of independent particles, without local fields or spin–orbit coupling. The free electrons' damping isn't calculated, but taken as 0.1 eV. The transitions between bands are smeared by 0.1 eV, and their lifetimes, which would smooth peaks and dips, are left out.", "A reflectance is a flat surface's at normal incidence, and the colour is that of its mirror reflection in daylight. They and ε are means over polarisations. The film is free-standing and has that mean ε, and the sunlight is AM1.5G. The sphere is far smaller than the wavelength, and a value for a range is a mean over photon energy.", "The lowest plasmon is taken as the first energy at which ε₁ rises through zero with an ε₂ under 2, or under 5 if that zero is sharp. The strongest peak of energy loss can lie far higher. Over 8 eV ε₁ often grazes zero, so the plasmon can be many eV wide, and another zero could have counted. Its energy hasn't been tested against measurement."], "structure": {"cell": {"a": 6.445, "b": 4.014, "c": 9.587}, "sites": [["Sc", "2a", 0, 0, 0], ["Sc", "2b", 0.5, 0, 0.1503], ["Co", "2a", 0, 0, 0.2796], ["Cu", "2b", 0.5, 0, 0.8656], ["Ga", "4c", 0.1961, 0, 0.709], ["Ga", "4c", 0.2976, 0, 0.4359]], "relaxed_in": "r²SCAN", "starting_structure": "a calculated one from the Open Quantum Materials Database"}, "values": {"unscreened_plasma_energy_of_free_electrons_eV": 3.64, "least_unscreened_plasma_energy_over_polarisations_eV": 2.66, "polarisation_of_plasmon_and_onset": "along b", "lowest_plasmon_eV": 14.72, "interband_onset_eV": null, "reflectance_percent": {"450 nm": 50, "550 nm": 52, "633 nm": 54, "650 nm": 54}, "permittivity_at_633_nm": {"ε1": 1.8, "ε2": 22}, "interband_ε2": {"0.5 eV": 38, "0.75 eV": 28, "1 eV": 29, "1.25 eV": 24, "1.5 eV": 29, "2 eV": 22, "3 eV": 15, "5 eV": 11}, "colour_CIELAB": {"L*": 78, "a*": 1, "b*": 2, "C*": 2}, "sunlight_absorbed_by_an_opaque_piece_percent": 45, "daylight_through_a_10_nm_film_percent": 22, "width_of_hyperbolic_range_eV": 0.0, "absorption_of_a_small_sphere_in_water_um2_per_um3": {"400 to 700 nm": 14, "700 to 1350 nm": 4.8}, "mean_interband_ε2_from_800_to_2500_nm": 29}, "ground_state": {"method": "r²SCAN", "program": "dft", "energy_above_hull_meV_per_atom": 0, "magnetic_order": "none"}, "notes_on_the_results": {"notes": ["The free electrons' plasma energy is 3.64 eV (2.7 along a, 4.5 along b and 3.5 along c). The plasmon is given for light polarised along b, where the crystal conducts best. That polarisation's ε₁ first rises through zero at 1.19 eV, but with an ε₂ of 18 that is too damped to count as a plasmon. The lowest zero that is sharp, or has little loss, is the plasmon at 14.72 eV.", "For light polarised along b, the ε₂ of the transitions between bands is already over 1 at 0.3 eV, the lowest energy that is looked at, so no onset is given. A clear window, in which it stays under 1 just above the plasmon, is looked for only where the plasmon lies under 5 eV.", "At 633 nm, by axis, ε is −3.5 + 23i along a, 3.5 + 18i along b and 5.4 + 25i along c. Depending on the polarisation, it reflects 59% along a, 49% along b and 54% along c, a contrast of 10 points.", "The absorption of a small sphere of it in water has no strong, clear peak between 0.5 and 5 eV, but rises to 48 μm² per μm³ by 5 eV. The sphere's plasmon needs ε₁ near −3.5 and a small ε₂.", "From 2.46 eV to 4.27 eV, ε₁ is negative for one polarisation and positive for another, and that is the widest of several such stretches. But to count as hyperbolic it has to be larger in size than ε₂ in both, and no such range is 0.05 eV wide. Within that stretch it comes nearest at 3.16 eV, where ε is −3.4 + 13i along a, 2.9 + 11i along b and −2.4 + 15i along c."]}, "run_times": {"this_property": ["r²SCAN single point with independent-particle optics (8 atoms, 540 k-points, 53 empty bands, k·p interpolation between the k-points): 35 min on 4 vCPUs (AMD EPYC)."]}}